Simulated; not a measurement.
{"material": "amorphous SiO₂/largely crystalline HfO₂ with an oxide layer of 75% Ag and 25% Be", "family": "dipole layers between amorphous silica and largely crystalline hafnia", "design": {"dopant": "Be", "codopant": "Ag", "share": 75}, "added_cations_1e14_per_cm2": {"Ag": 5.44, "Be": 1.81}, "method": "Learned potentials made this structure. NEP89 quenched the two films, and PET-MAD relaxed them, and then, with every mass set to 25 u, melted the middle of the stack at 5000 K, held it at 3200 K for 4.5 ps, cooled it to 1400 K in 9 ps and then to 100 K, and relaxed it. r²SCAN at 500 eV (PAW, Γ point, dipole correction) then relaxed it for up to 12 steps, towards 0.12 eV/Å. Atoms tagged 0 stayed where the potentials put them, and those tagged 2 moved as one body. The undoped stacks' and crystalline oxides' values were calculated beforehand in the DFT code, with the same PAW files. A threshold shift is the vacuum step of a blank, which is the same stack with a layer of HfO₂, less this stack's.", "check_against_measurements": "This method missed its check: for six elements, differences between mean shifts were 0.32 V off, where 0.25 was allowed and predicting no change gives 0.44. That supports a large change's direction, and not its size. The other quantities are unchecked. No measured shift was compared for Ag. No measured shift was compared for Be.", "limits": "There is no silicon channel, gate metal or fixed charge, and the layer was put at the interface by hand. The potentials have no explicit long-range electrostatics. PET-MAD's energies favour large dipoles more than r²SCAN's do, so it probably exaggerates differences between layers. The slab's free faces can set its gap. The melt's height is fixed by an assumed volume for each oxide, which the added thickness mostly repeats.", "note": "This is one small glass. Its step scatters from glass to glass by 0.6 to 1.2 V, depending on the layer, so only the mean of many is a prediction. A state's shares are as the DFT code divides it among the atoms, and another division would give other shares.", "zero_of_the_shifts": "The blank only adds HfO₂ to HfO₂, which should shift nothing, yet its vacuum step lies 0.26 ± 0.05 V from that of the stack with no layer, for an unknown cause. So the zero of these shifts is unsure by about that much, and those from the blank were mostly more negative than the measured ones.", "threshold_shift_of_all_cells_V": {"mean": -0.872, "standard_error": 0.078, "cells": 122, "mean_from_the_stack_with_no_layer": -0.612}, "r2SCAN": {"vacuum_step_hafnia_less_silica_eV": -0.924, "slab_gap_eV": 2.507, "highest_filled_state_shares": {"O": 0.39, "Si": 0.0, "Hf": 0.03, "Ag": 0.58, "Be": 0.0}, "lowest_empty_state_shares": {"O": 0.39, "Si": 0.02, "Hf": 0.06, "Ag": 0.52, "Be": 0.0}, "threshold_shift_V": -0.442, "largest_force_left_eV_per_angstrom": 0.067, "dopants": {"Ag": {"effective_coordination_number": 2.24, "oxygen_bond_angstrom": 2.177, "share_of_its_oxygens_on_Si": 0.5, "share_of_its_oxygens_on_Hf": 0.58}, "Be": {"effective_coordination_number": 3.07, "oxygen_bond_angstrom": 1.578, "share_of_its_oxygens_on_Si": 0.67, "share_of_its_oxygens_on_Hf": 0.5}}, "Si_O_Si_bridges": 42, "oxygens_on_one_Si": 12, "O_O_bonds": 0}, "structure_from_the_learned_potentials": {"cell_angstrom": [10.5, 10.5, 28.0], "elements": "O O O O O Si Si O Si Si Si Si O O O O O O Si O O O Si O Si Si O Si Si O O O O O O Si O O O O Si O O O O Si Si Si O O O Si Si Si O O O O O O O Si O O O Si O O Si Si O O Hf O O O Hf Hf O O O O Hf O O Hf O O Hf O Hf O O O Hf O O O O O Hf Hf O O O O O O O Hf O O O O O O O Hf Hf Hf Hf O O O O O Hf O O Hf Hf O O Hf Hf O O Hf Hf O Hf Hf O O Ag Ag Ag Ag Ag O O Ag Be Be O O O", "tags": "0001110111010010110000111011001110100011000101001010110000100111100011111221121121211121112222111222211222222112111211222111222222121121121112211111111111111", "positions_angstrom": [[0.65, 7.372, 8.459], [7.923, 1.244, 8.688], [8.606, 9.774, 5.675], [2.034, 5.751, 12.92], [2.963, 10.136, 10.536], [7.812, 6.663, 9.853], [7.054, 9.508, 6.118], [6.62, 6.992, 10.937], [8.006, 2.823, 9.046], [5.038, 6.663, 11.383], [3.577, 5.791, 7.05], [3.589, 9.169, 11.649], [9.646, 9.429, 7.983], [1.666, 3.479, 5.123], [8.872, 7.907, 9.982], [0.365, 2.667, 7.221], [10.373, 4.449, 12.065], [4.282, 7.996, 10.817], [6.63, 6.561, 6.853], [2.725, 1.775, 6.744], [2.504, 6.864, 6.451], [7.392, 6.573, 8.298], [1.515, 1.631, 12.919], [1.043, 1.049, 11.464], [5.259, 2.34, 10.262], [6.426, 0.661, 8.425], [5.508, 0.781, 9.743], [8.972, 4.114, 11.307], [10.016, 9.482, 6.414], [9.395, 3.806, 5.35], [9.194, 2.987, 10.126], [8.586, 5.383, 10.354], [4.579, 10.034, 12.631], [0.58, 0.2, 6.232], [5.118, 1.391, 14.374], [1.262, 1.297, 7.234], [8.175, 3.65, 7.663], [7.003, 2.709, 5.424], [6.566, 3.182, 9.759], [3.96, 3.088, 9.613], [0.353, 3.848, 6.074], [1.536, 0.612, 8.663], [5.041, 6.431, 7.142], [4.685, 6.518, 12.92], [3.737, 4.37, 6.304], [0.826, 8.357, 18.29], [5.783, 1.675, 5.733], [3.136, 2.977, 5.739], [7.84, 3.711, 12.343], [4.432, 2.27, 5.006], [2.533, 0.743, 13.827], [7.929, 3.869, 6.077], [3.367, 4.606, 9.783], [1.467, 0.105, 10.204], [6.676, 9.743, 7.69], [6.801, 7.912, 5.948], [5.627, 1.62, 7.368], [6.175, 0.134, 5.291], [10.378, 9.641, 18.497], [0.434, 5.36, 6.691], [0.163, 8.031, 5.998], [10.17, 8.469, 9.165], [0.458, 9.334, 10.273], [4.585, 5.392, 10.503], [2.58, 8.708, 12.852], [0.928, 6.899, 6.904], [2.892, 5.455, 8.481], [7.207, 5.324, 5.966], [5.477, 0.925, 12.888], [1.492, 4.509, 12.099], [1.98, 4.549, 10.567], [2.311, 9.114, 18.42], [4.88, 2.727, 18.466], [1.532, 0.267, 20.981], [10.276, 8.372, 22.991], [6.119, 4.313, 18.732], [3.273, 4.702, 16.242], [3.279, 1.684, 21.464], [3.504, 9.539, 15.443], [6.497, 1.55, 19.311], [6.78, 0.314, 22.936], [1.502, 5.286, 16.968], [10.277, 6.932, 21.468], [6.869, 6.724, 19.389], [0.367, 7.041, 19.132], [8.309, 4.738, 18.874], [5.028, 8.047, 21.177], [4.726, 0.782, 17.416], [1.55, 0.533, 18.81], [7.344, 9.944, 18.172], [5.028, 9.52, 22.566], [8.539, 5.519, 20.982], [3.278, 0.315, 22.937], [8.525, 8.045, 21.18], [1.566, 5.2, 18.993], [3.282, 1.573, 19.372], [3.348, 4.209, 18.43], [6.774, 8.373, 22.994], [5.028, 2.798, 21.174], [6.78, 5.563, 22.936], [5.028, 4.27, 22.565], [10.241, 6.12, 16.147], [2.312, 3.053, 15.406], [10.281, 5.564, 22.941], [3.278, 5.565, 22.939], [3.279, 8.375, 22.992], [8.539, 0.267, 20.982], [1.531, 5.517, 20.982], [10.28, 0.313, 22.939], [0.353, 2.303, 15.829], [4.563, 6.164, 16.918], [8.529, 2.796, 21.179], [3.165, 6.647, 19.379], [10.386, 1.568, 19.327], [10.286, 4.417, 19.107], [1.528, 8.045, 21.181], [8.307, 2.967, 18.023], [3.343, 7.982, 16.666], [3.277, 6.935, 21.466], [6.776, 6.934, 21.468], [1.529, 9.52, 22.567], [3.045, 6.526, 15.126], [8.692, 5.994, 17.345], [9.59, 7.365, 14.786], [5.033, 0.271, 20.981], [10.28, 3.123, 22.989], [8.529, 9.519, 22.566], [6.777, 3.124, 22.99], [1.531, 2.796, 21.177], [1.531, 4.269, 22.566], [8.624, 1.08, 18.398], [3.281, 3.123, 22.991], [6.976, 0.414, 12.662], [5.066, 6.096, 18.837], [6.778, 1.686, 21.466], [1.096, 7.786, 16.765], [10.059, 4.137, 15.695], [8.532, 4.269, 22.566], [5.506, 10.131, 18.806], [4.611, 3.109, 16.49], [3.653, 1.399, 15.702], [10.28, 1.682, 21.465], [5.03, 5.52, 20.98], [1.749, 1.166, 16.915], [9.4, 9.439, 15.557], [8.03, 8.011, 17.705], [8.743, 1.235, 13.293], [7.418, 9.044, 11.773], [8.523, 3.972, 14.27], [0.203, 1.704, 13.915], [5.05, 2.116, 11.846], [0.657, 7.894, 13.494], [3.109, 9.763, 13.93], [3.276, 6.41, 13.578], [2.08, 3.108, 12.691], [4.853, 8.406, 18.034], [9.438, 0.992, 16.517]]}, "structure_after_r2SCAN": {"cell_angstrom": [10.5, 10.5, 28.0], "elements": "O O O O O Si Si O Si Si Si Si O O O O O O Si O O O Si O Si Si O Si Si O O O O O O Si O O O O Si O O O O Si Si Si O O O Si Si Si O O O O O O O Si O O O Si O O Si Si O O Hf O O O Hf Hf O O O O Hf O O Hf O O Hf O Hf O O O Hf O O O O O Hf Hf O O O O O O O Hf O O O O O O O Hf Hf Hf Hf O O O O O Hf O O Hf Hf O O Hf Hf O O Hf Hf O Hf Hf O O Ag Ag Ag Ag Ag O O Ag Be Be O O O", "tags": "0001110111010010110000111011001110100011000101001010110000100111100011111221121121211121112222111222211222222112111211222111222222121121121112211111111111111", "positions_angstrom": [[0.65, 7.372, 8.459], [7.923, 1.244, 8.688], [8.606, 9.774, 5.675], [2.014, 5.844, 13.071], [3.027, 10.163, 10.512], [7.87, 6.671, 9.84], [7.054, 9.508, 6.118], [6.728, 7.009, 10.966], [8.026, 2.825, 9.048], [5.132, 6.716, 11.341], [3.577, 5.791, 7.05], [3.747, 9.269, 11.629], [9.646, 9.429, 7.983], [1.666, 3.479, 5.123], [8.906, 7.932, 9.973], [0.365, 2.667, 7.221], [10.452, 4.477, 12.035], [4.449, 8.099, 10.798], [6.63, 6.561, 6.853], [2.725, 1.775, 6.744], [2.504, 6.864, 6.451], [7.392, 6.573, 8.298], [1.649, 1.735, 12.882], [1.133, 1.088, 11.465], [5.284, 2.392, 10.252], [6.426, 0.661, 8.425], [5.507, 0.822, 9.739], [9.045, 4.151, 11.289], [10.016, 9.482, 6.414], [9.395, 3.806, 5.35], [9.216, 2.991, 10.126], [8.679, 5.399, 10.302], [4.746, 10.155, 12.576], [0.58, 0.2, 6.232], [5.344, 1.489, 14.339], [1.262, 1.297, 7.234], [8.175, 3.65, 7.663], [7.003, 2.709, 5.424], [6.589, 3.217, 9.733], [3.964, 3.149, 9.658], [0.353, 3.848, 6.074], [1.536, 0.612, 8.663], [5.041, 6.431, 7.142], [4.704, 6.516, 12.85], [3.737, 4.37, 6.304], [1.019, 8.66, 18.214], [5.783, 1.675, 5.733], [3.136, 2.977, 5.739], [7.924, 3.793, 12.353], [4.432, 2.27, 5.006], [2.71, 0.886, 13.768], [7.929, 3.869, 6.077], [3.434, 4.692, 9.801], [1.523, 0.124, 10.21], [6.676, 9.743, 7.69], [6.801, 7.912, 5.948], [5.627, 1.62, 7.368], [6.175, 0.134, 5.291], [10.591, 9.955, 18.438], [0.434, 5.36, 6.691], [0.163, 8.031, 5.998], [10.205, 8.492, 9.168], [0.511, 9.35, 10.274], [4.713, 5.494, 10.378], [2.781, 8.807, 12.865], [0.928, 6.899, 6.904], [2.892, 5.455, 8.481], [7.207, 5.324, 5.966], [5.659, 1.029, 12.841], [1.56, 4.63, 12.151], [2.098, 4.815, 10.651], [2.515, 9.398, 18.334], [5.144, 3.027, 18.37], [1.798, 0.612, 20.894], [10.543, 8.718, 22.904], [6.382, 4.625, 18.634], [3.493, 4.962, 16.17], [3.546, 2.029, 21.378], [3.713, 9.76, 15.416], [6.764, 1.857, 19.22], [7.047, 0.659, 22.849], [1.728, 5.565, 16.907], [10.544, 7.277, 21.381], [7.126, 7.07, 19.305], [0.593, 7.355, 19.088], [8.587, 5.023, 18.801], [5.294, 8.392, 21.091], [4.971, 1.053, 17.352], [1.814, 0.828, 18.739], [7.601, 10.23, 18.091], [5.295, 9.865, 22.479], [8.806, 5.864, 20.895], [3.545, 0.66, 22.851], [8.792, 8.39, 21.093], [1.827, 5.493, 18.921], [3.535, 1.89, 19.29], [3.595, 4.486, 18.348], [7.041, 8.718, 22.907], [5.295, 3.143, 21.087], [7.046, 5.908, 22.85], [5.295, 4.615, 22.478], [10.481, 6.386, 16.03], [2.549, 3.304, 15.319], [10.548, 5.909, 22.854], [3.545, 5.91, 22.852], [3.546, 8.72, 22.905], [8.806, 0.612, 20.895], [1.797, 5.862, 20.895], [10.547, 0.658, 22.852], [0.584, 2.58, 15.769], [4.793, 6.43, 16.839], [8.796, 3.141, 21.092], [3.422, 6.961, 19.273], [10.663, 1.875, 19.24], [10.551, 4.717, 19.076], [1.794, 8.39, 21.094], [8.602, 3.26, 17.949], [3.552, 8.225, 16.65], [3.544, 7.28, 21.38], [7.043, 7.279, 21.381], [1.796, 9.865, 22.48], [3.215, 6.794, 15.093], [8.949, 6.241, 17.242], [9.758, 7.626, 14.706], [5.3, 0.616, 20.894], [10.547, 3.468, 22.902], [8.796, 9.864, 22.48], [7.044, 3.469, 22.904], [1.798, 3.14, 21.09], [1.798, 4.614, 22.479], [8.886, 1.361, 18.342], [3.548, 3.468, 22.904], [7.154, 0.542, 12.543], [5.34, 6.413, 18.75], [7.044, 2.031, 21.379], [1.273, 8.067, 16.697], [10.307, 4.409, 15.551], [8.799, 4.614, 22.479], [5.773, 10.414, 18.735], [4.852, 3.369, 16.397], [3.876, 1.632, 15.657], [10.547, 2.027, 21.378], [5.296, 5.865, 20.893], [1.995, 1.431, 16.837], [9.668, 9.736, 15.491], [8.334, 8.293, 17.625], [8.866, 1.43, 13.304], [7.521, 9.138, 11.686], [8.618, 4.184, 14.277], [0.371, 1.867, 13.906], [5.143, 2.215, 11.843], [0.781, 8.211, 13.408], [3.299, 9.921, 13.917], [3.312, 6.575, 13.556], [2.206, 3.206, 12.602], [5.094, 8.7, 17.967], [9.671, 1.274, 16.454]]}, "run_times": ["melt and quench of 2 cells with the learned potential PET-MAD, 64 runs (157 atoms): 2,013 to 5,368 s each on 4 vCPUs (AMD EPYC, Intel Xeon).", "r²SCAN relaxation, 124 runs (157 atoms): 107 to 749 s each on 16 vCPUs (AMD EPYC, Intel Xeon).", "HSE06 single point, 4 runs (157 atoms): 592 to 692 s each on 16 vCPUs (AMD EPYC)."]}